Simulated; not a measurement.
{"formula": "LaYRu2Ga2", "space_group": "P-3m1", "property": "plasma frequency and Fermi velocity", "method": {"name": "r²SCAN", "program": "The DFT code and BoltzTraP2 26.3.1", "known_error": "In our tests on 28 metals, its plasma frequencies missed the measured ones by 13% in the median and were mostly too high, most of all in the magnets Fe and FeSn, at 1.7 and 2.6 times the measured."}, "notes": ["BoltzTraP2 interpolated the bands from 521 irreducible k-points. The sums over the Fermi surface are at 300 K, without spin–orbit coupling. The plasma frequency is Drude's, unscreened. All electrons are taken to have one mean free path λ, which isn't calculated. Correlations that make electrons heavier are left out."], "structure": {"cell": {"a": 4.289, "c": 7.882}, "sites": [["La", "1a", 0, 0, 0], ["Y", "1b", 0, 0, 0.5], ["Ru", "2d", "1/3", "2/3", 0.2645], ["Ga", "2d", "1/3", "2/3", 0.7263]], "relaxed_in": "r²SCAN", "starting_structure": "a calculated one from the Alexandria database"}, "values": {"plasma_frequency_eV": 4.2, "rms_fermi_velocity_1e5_m_per_s": 4.87, "resistivity_times_mean_free_path_1e-16_ohm_m2": 14.8, "lowest_plasma_frequency_eV": 3.38, "highest_plasma_frequency_eV": 4.56, "resistivity_times_mean_free_path_along_best_axis_1e-16_ohm_m2": 12.7, "resistivity_times_mean_free_path_along_worst_axis_1e-16_ohm_m2": 22.6}, "ground_state": {"method": "r²SCAN", "program": "dft", "energy_above_hull_meV_per_atom": 116, "magnetic_order": "none"}, "notes_on_the_results": {"notes": ["The plasma frequency is 4.56 eV in the ab plane and 3.38 along c, with a root mean square of 4.20. On their own k-mesh, these sums have 0.60 states per eV and atom at the Fermi level.", "The resistivity times λ is 12.7 × 10⁻¹⁶ Ω m² in the ab plane and 22.6 along c, with a harmonic mean of 14.8."]}, "run_times": {"this_property": ["r²SCAN single point with band energies, 2 runs (6 atoms, 405 k-points): 10 s (bands at 202 k-points) and 17 s (bands at 84 k-points) on 4 vCPUs (Intel Xeon).", "r²SCAN single point with band energies, 3 runs (6 atoms, 405 k-points): from 8 s (bands at 320 k-points) to 11 s (bands at 521 k-points) on 16 vCPUs (Intel Xeon), summing to 28 s.", "BoltzTraP2, band interpolation and Boltzmann transport, 3 runs (6 atoms): from 6 s (5 bands, 84 irreducible k-points) to 6 s (6 bands, 521 irreducible k-points) on 4 vCPUs (Intel Xeon), summing to 18 s.", "Together these used 10 vCPU-minutes."]}}